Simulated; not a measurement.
{"material": "amorphous In₃₈Zn₃₆Ga₂₆ oxide", "family": "amorphous oxide semiconductors", "design": {"base": "In", "second": "Zn", "second_percent": 36, "third": "Ga", "third_percent": 26, "fourth": null, "fourth_percent": 0}, "nominal_atomic_percent": {"Ga": 11.21, "In": 16.38, "O": 56.9, "Zn": 15.52}, "method": "One cell of this glass, which learned potentials quenched from the melt and DFT then relaxed. One cell's values scatter about the glass's. Springs kept the hot anions from pairing. So fast a quench leaves more disorder than a real glass has, and the composition may really crystallise or unmix. VASP then calculated the cells in r²SCAN+rVV10 at one k-point, without spin. A cell counts as relaxed if no force is over 0.15 eV/Å. A learned potential proposes how the ions follow a strain or a field, and directions in which it slides are pinned. That can leave one cell's modulus a fifth too high. The moduli are Voigt's averages, an upper bound. Neighbours are counted within 1.32 times the cation's usual distance to its three nearest anions, and their means are over the cations. The mean bond length averages each kind of bond's median. The formation energy is from the elements' crystals and molecules, whose runs had their own cutoff and k-meshes, with no correction. The electrons' responses are plain r²SCAN's. The spectrum is of independent electrons on a finer mesh, with the empty bands raised by HSE06's shift. Tauc's line is fitted where α is 30,000 to 200,000 per cm, and no gap is given where it ends well below the cells' lowest transitions. The index is at 633 nm, from ε∞ in a finite field, with that spectrum's dispersion.", "check_against_measurements": {"summary": "Against measurements on dense films and bulk glasses of oxides and oxynitrides, this method's mean error, and its root-mean-square error in a change, were: density 1% low and 5% (45 cases); Young's modulus 18% low and 21% (29 cases); index 1% high and 3% (34 cases); dielectric constant κ 3% low and 37% (76 cases); Tauc gap 13% low and 23% (31 cases, and 1 with no value). Over amorphous materials of all sorts, they were 1% high and 2% for 50 bond lengths, and 1% high and 13% for 53 coordination numbers. No formation energy or thermal conductivity was compared.", "properties": {"density": {"bar": "met", "least_change_taken_as_resolved": "12%"}, "Young's modulus": {"bar": "missed, with an error in a change of 21% (23% among films), against a bar of 11% and 64% for predicting no change", "least_change_taken_as_resolved": "26%"}, "refractive index": {"bar": "missed, with an error in a change of 4.1% among films, against a bar of 3.5% and 19% for predicting no change", "least_change_taken_as_resolved": "7%"}, "dielectric constant κ": {"bar": "missed, with an error in a change of 37% (45% among films), against a bar of 15% and 90% for predicting no change", "least_change_taken_as_resolved": "57%"}, "mean bond length": {"bar": "missed, with an error in a change of 2.7% among films, against a bar of 2% and 22% for predicting no change", "least_change_taken_as_resolved": "4%"}, "mean coordination number": {"bar": "missed, with an error in a change of 13% (15% among films), against a bar of 10% and 69% for predicting no change", "least_change_taken_as_resolved": "17%"}}}, "atoms_in_the_cell": {"Ga": 12, "In": 16, "O": 58, "Zn": 16}, "density_g_per_cm3": 6.096, "youngs_modulus_gpa": 110.059, "mean_coordination": 4.955, "mean_bond_length_angstrom": 2.049, "formation_energy_ev_per_atom": -1.768, "bulk_modulus_gpa": 102.473, "shear_modulus_gpa": 41.658, "failures": [], "structure_from_the_learned_potential": {"cubic_cell_side_angstrom": 10.855, "positions_angstrom": {"Ga": [[5.441, 9.601, 4.065], [4.115, 3.326, 2.124], [9.567, 3.238, 9.087], [5.666, 7.227, 9.552], [9.33, 6.882, 5.802], [1.276, 6.441, 5.959], [2.494, 10.106, 9.375], [1.633, 4.559, 8.573], [10.473, 0.038, 9.539], [7.635, 9.402, 0.285], [1.426, 1.741, 7.271], [10.587, 1.162, 4.217]], "In": [[3.302, 0.856, 4.508], [1.233, 3.697, 3.061], [6.771, 4.827, 4.031], [1.949, 0.483, 1.534], [4.102, 6.202, 3.476], [3.566, 8.309, 6.727], [0.453, 9.602, 6.245], [10.03, 3.886, 5.964], [6.821, 1.605, 4.092], [0.293, 7.506, 8.842], [9.016, 1.699, 0.922], [2.109, 8.597, 3.619], [5.639, 10.729, 7.111], [6.843, 4.351, 0.761], [9.854, 9.65, 2.419], [4.677, 2.633, 9.236]], "O": [[5.189, 2.926, 0.378], [1.02, 9.533, 2.156], [8.463, 8.416, 1.599], [5.431, 5.923, 5.229], [0.38, 1.092, 0.151], [8.33, 2.162, 5.748], [7.067, 10.414, 3.617], [9.703, 0.823, 2.587], [10.291, 3.006, 3.996], [0.508, 3.333, 7.481], [3.949, 9.796, 8.229], [8.065, 7.134, 7.274], [1.297, 0.33, 8.475], [5.592, 7.896, 3.074], [6.06, 10.24, 0.848], [0.956, 4.837, 4.984], [7.844, 5.508, 2.362], [7.723, 10.293, 6.86], [2.856, 7.132, 4.978], [3.833, 9.917, 3.083], [8.609, 4.131, 7.782], [9.621, 6.638, 9.94], [5.291, 4.815, 2.27], [2.838, 2.103, 6.16], [1.673, 6.046, 9.785], [2.655, 2.984, 9.013], [1.432, 8.83, 10.128], [5.559, 3.823, 7.846], [5.016, 7.044, 7.822], [7.291, 2.339, 2.087], [2.4, 2.874, 1.404], [10.01, 10.149, 4.538], [10.596, 6.106, 7.091], [4.605, 1.711, 2.873], [3.212, 4.192, 3.673], [2.644, 5.257, 7.09], [9.037, 10.564, 0.007], [5.73, 0.886, 8.899], [1.596, 8.023, 7.26], [8.799, 5.259, 4.92], [6.918, 8.722, 9.56], [5.381, 8.91, 5.829], [0.091, 0.935, 6.145], [2.374, 9.892, 5.374], [6.066, 3.261, 5.039], [0.222, 3.923, 9.903], [8.513, 3.361, 10.672], [2.959, 7.322, 2.063], [0.179, 5.138, 1.972], [6.668, 5.777, 10.042], [8.02, 7.804, 4.732], [10.121, 9.434, 8.244], [5.227, 0.525, 5.221], [1.523, 1.319, 3.462], [3.302, 0.15, 10.806], [4.408, 8.079, 10.602], [0.077, 7.707, 5.035], [9.497, 1.43, 8.761]], "Zn": [[9.03, 0.916, 6.991], [1.527, 2.616, 10.552], [2.533, 7.37, 0.127], [7.036, 3.258, 6.798], [4.647, 5.269, 7.044], [10.74, 5.52, 0.159], [9.601, 5.118, 3.13], [8.26, 5.836, 8.8], [2.654, 3.927, 5.597], [5.075, 10.196, 9.999], [5.775, 1.215, 1.357], [6.476, 7.316, 6.14], [8.249, 8.886, 8.146], [8.181, 9.71, 5.042], [4.577, 8.724, 1.58], [7.456, 7.426, 2.872]]}}, "structure_relaxed_by_dft": {"cubic_cell_side_angstrom": 10.818, "positions_angstrom": {"Ga": [[5.433, 9.569, 4.023], [4.098, 3.323, 2.099], [9.521, 3.221, 9.053], [5.623, 7.21, 9.518], [9.315, 6.857, 5.771], [1.296, 6.41, 5.943], [2.504, 10.059, 9.367], [1.592, 4.562, 8.532], [10.457, 0.012, 9.539], [7.613, 9.357, 0.299], [1.47, 1.771, 7.307], [10.548, 1.177, 4.212]], "In": [[3.306, 0.866, 4.5], [1.238, 3.704, 3.039], [6.741, 4.791, 4.013], [1.991, 0.5, 1.554], [4.09, 6.19, 3.463], [3.565, 8.298, 6.705], [0.48, 9.61, 6.27], [9.979, 3.845, 5.93], [6.871, 1.584, 4.073], [0.277, 7.49, 8.814], [9.001, 1.693, 0.934], [2.07, 8.567, 3.629], [5.635, 10.713, 7.07], [6.812, 4.326, 0.745], [9.814, 9.589, 2.453], [4.633, 2.596, 9.2]], "O": [[5.16, 2.912, 0.364], [1.013, 9.535, 2.167], [8.464, 8.343, 1.581], [5.416, 5.895, 5.211], [0.386, 1.087, 0.184], [8.332, 2.136, 5.709], [7.075, 10.358, 3.564], [9.612, 0.797, 2.616], [10.21, 3.029, 3.905], [0.478, 3.337, 7.458], [3.958, 9.788, 8.205], [8.042, 7.112, 7.242], [1.296, 0.292, 8.432], [5.567, 7.856, 3.043], [6.029, 10.186, 0.86], [0.945, 4.794, 4.976], [7.82, 5.455, 2.334], [7.701, 10.259, 6.834], [2.868, 7.113, 4.972], [3.799, 9.882, 3.06], [8.556, 4.107, 7.743], [9.562, 6.629, 9.904], [5.267, 4.819, 2.241], [2.878, 2.096, 6.164], [1.661, 6.044, 9.745], [2.602, 2.927, 8.928], [1.382, 8.825, 10.124], [5.522, 3.796, 7.828], [4.997, 7.032, 7.783], [7.258, 2.34, 2.083], [2.38, 2.895, 1.378], [9.999, 10.11, 4.569], [10.573, 6.086, 7.084], [4.536, 1.685, 2.833], [3.209, 4.188, 3.664], [2.638, 5.246, 7.062], [9.003, 10.529, 0.016], [5.768, 0.904, 8.855], [1.602, 8.014, 7.258], [8.752, 5.229, 4.918], [6.868, 8.706, 9.526], [5.374, 8.889, 5.797], [0.125, 0.989, 6.13], [2.386, 9.874, 5.376], [6.044, 3.219, 5.012], [0.205, 3.931, 9.878], [8.482, 3.351, 10.649], [2.914, 7.292, 2.073], [0.187, 5.157, 1.975], [6.627, 5.758, 10.01], [8.003, 7.765, 4.69], [10.077, 9.401, 8.21], [5.248, 0.534, 5.173], [1.516, 1.359, 3.466], [3.32, 0.185, 10.765], [4.347, 8.054, 10.555], [0.111, 7.683, 5.008], [9.483, 1.41, 8.747]], "Zn": [[9.027, 0.894, 6.978], [1.502, 2.617, 10.513], [2.483, 7.341, 0.16], [6.998, 3.233, 6.768], [4.647, 5.254, 7.016], [10.666, 5.519, 0.176], [9.545, 5.007, 3.114], [8.21, 5.809, 8.763], [2.666, 3.905, 5.572], [5.104, 10.174, 9.94], [5.746, 1.2, 1.355], [6.463, 7.293, 6.101], [8.209, 8.853, 8.12], [8.156, 9.663, 5.028], [4.538, 8.7, 1.559], [7.431, 7.361, 2.838]]}}, "run_times": ["melt and quench on the learned potential PET-MAD-S 1.6 (with VASP's single points, to correct its pressure), 6 runs (100 to 102 atoms): 2,002 to 4,830 s each on 16 vCPUs (AMD EPYC, Intel Xeon).", "r²SCAN+rVV10 relaxation in VASP, 6 runs (100 to 102 atoms): 762 to 5,604 s each on 16 vCPUs (AMD EPYC, Intel Xeon).", "r²SCAN response to a field in VASP, 4 runs (100 to 102 atoms): 2,272 to 5,172 s each on 16 vCPUs (AMD EPYC).", "r²SCAN+rVV10 force constants in VASP, 4 runs (100 to 102 atoms): 1,701 to 2,278 s each on 16 vCPUs (AMD EPYC).", "r²SCAN+rVV10 elastic constants in VASP, 6 runs (100 to 102 atoms): 2,651 to 5,317 s each on 16 vCPUs (AMD EPYC, Intel Xeon).", "HSE06 levels in VASP, 4 runs (100 to 102 atoms): 297 to 493 s each on 16 vCPUs (AMD EPYC).", "r²SCAN optical spectrum in VASP, 4 runs (100 to 102 atoms): 1,735 to 2,149 s each on 16 vCPUs (AMD EPYC, Intel Xeon).", "r²SCAN response to a field in VASP (again, by damped steps, as the Born charges had missed their sum rule) (102 atoms): 3,294 s on 16 vCPUs (Intel Xeon)."]}